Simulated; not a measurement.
{"formula": "IrBiAs", "space_group": "P2_1/c", "property": "Seebeck coefficient against doping and temperature", "of": {"carriers": "holes"}, "method": {"name": "Boltzmann equation at a constant relaxation time, on HSE06's bands with spin–orbit coupling, as our own script fitted them to its levels and r²SCAN's", "program": "The DFT code and BoltzTraP2 26.3.1", "known_error": "In our tests on 16 doped crystals with gaps under 1 eV in r²SCAN, it missed 66 measured coefficients by 20 μV/K in the median, and nine in ten by under 70."}, "notes": ["BoltzTraP2 interpolated the bands from 692 k-points that symmetry leaves distinct, and misses further points near the edges by about 5 meV.", "Each mass is that of one parabolic band with as many holes and the same conductivity or Seebeck coefficient. Those are of the holes alone, and count the undoped crystal's own among them.", "The values without an axis are for grains of all orientations side by side. In so low a symmetry the axes are the conductivity's principal ones, which are found anew at each doping and temperature.", "While one sign of carrier conducts, the coefficient depends on how the relaxation time changes with energy, and not on its length. The second set of values has scattering in proportion to the density of states, which in doped crystals missed measurements by more, nearly always falling short, and sometimes had the wrong sign.", "The highest power factor is sought among the dopings of 10¹⁷ to 10²¹ per cm³ that give the coefficient the carriers' own sign, and leave the Fermi level within 0.5 eV of the gap.", "Doping only moves the Fermi level in the static crystal's bands, which is crude at 10²¹ per cm³. Phonon drag and polarons are left out, and whether the crystal can be so doped or so heated isn't calculated.", "The remaining notes are on the crystal's structure and ground state.", "Without spin–orbit coupling, the gap in r²SCAN of a compound of Pb, Bi or Po can be far wider than the real one, as it is in PbTe and Bi₂Te₃."], "caution": "Some of these results are doubtful; see the notes after them.", "values": {"net_doping_per_cm3": [1e+18, 1e+19, 1e+20, 1e+21], "seebeck_coefficient_microvolt_per_K": {"300 K": [477, 282, 119, 36], "600 K": [186, 360, 199, 74], "900 K": [51, 175, 250, 109]}, "seebeck_coefficient_with_scattering_by_density_of_states_microvolt_per_K": {"300 K": [426, 232, 62, -17], "600 K": [1, 269, 124, -7], "900 K": [-88, 9, 156, 18]}, "seebeck_coefficient_by_axis_microvolt_per_K": {"best conducting": {"300 K": [470, 275, 111, 34], "600 K": [275, 358, 188, 71], "900 K": [140, 242, 243, 104]}, "second": {"300 K": [477, 283, 121, 37], "600 K": [54, 347, 202, 76], "900 K": [-70, 68, 248, 111]}, "third": {"300 K": [512, 317, 145, 39], "600 K": [197, 390, 229, 80], "900 K": [100, 206, 276, 117]}}, "conductivity_over_relaxation_time_1e18_per_ohm_m_s": {"300 K": [0.086, 0.86, 8.6, 55], "600 K": [0.26, 0.83, 7.6, 50], "900 K": [1.3, 1.5, 6.4, 44]}, "conductivity_over_relaxation_time_by_axis_1e18_per_ohm_m_s": {"best conducting": {"300 K": [0.16, 1.6, 15, 83], "600 K": [0.39, 1.4, 13, 76], "900 K": [1.8, 2.1, 10, 66]}, "second": {"300 K": [0.072, 0.72, 7.2, 49], "600 K": [0.27, 0.72, 6.5, 45], "900 K": [1.6, 1.6, 5.6, 39]}, "third": {"300 K": [0.028, 0.29, 3.6, 33], "600 K": [0.12, 0.38, 3.8, 31], "900 K": [0.67, 0.78, 3.5, 27]}}, "undoped_seebeck_coefficient_microvolt_per_K": {"300 K": 120, "600 K": 69, "900 K": 35}, "undoped_seebeck_coefficient_with_scattering_by_density_of_states_microvolt_per_K": {"300 K": -94, "600 K": -102, "900 K": -98}, "undoped_seebeck_coefficient_by_axis_microvolt_per_K": {"best conducting": {"300 K": 260, "600 K": 169, "900 K": 124}, "second": {"300 K": -71, "600 K": -72, "900 K": -85}, "third": {"300 K": 95, "600 K": 110, "900 K": 87}}, "undoped_conductivity_over_relaxation_time_1e18_per_ohm_m_s": {"300 K": 0.0031, "600 K": 0.24, "900 K": 1.3}, "undoped_conductivity_over_relaxation_time_by_axis_1e18_per_ohm_m_s": {"best conducting": {"300 K": 0.0048, "600 K": 0.34, "900 K": 1.8}, "second": {"300 K": 0.0033, "600 K": 0.28, "900 K": 1.6}, "third": {"300 K": 0.0013, "600 K": 0.11, "900 K": 0.67}}, "undoped_carriers_of_each_sign_per_cm3": {"300 K": 2e+16, "600 K": 1.6e+18, "900 K": 1e+19}, "fermi_level_below_the_valence_band_top_eV": {"300 K": [-0.08, -0.02, 0.08, 0.29], "600 K": [-0.18, -0.09, 0.04, 0.27], "900 K": [-0.2, -0.17, -0.02, 0.23]}, "conductivity_mass_in_electron_masses": {"300 K": [0.33, 0.33, 0.33, 0.51], "600 K": [0.35, 0.35, 0.37, 0.56], "900 K": [0.43, 0.43, 0.45, 0.64]}, "seebeck_mass_in_electron_masses": {"300 K": [0.88, 0.88, 0.96, 1.2], "600 K": [0.98, 0.98, 1.0, 1.3], "900 K": [1.1, 1.1, 1.1, 1.3]}, "highest_power_factor_over_relaxation_time_1e10_W_per_m_K2_s": {"300 K": 12, "600 K": 34, "900 K": 56}, "doping_at_that_power_factor_per_cm3": {"300 K": 1e+20, "600 K": 3e+20, "900 K": 5e+20}, "seebeck_coefficient_at_that_power_factor_microvolt_per_K": {"300 K": 100, "600 K": 136, "900 K": 148}, "gap_of_these_bands_eV": 0.35}, "structure": {"cell": {"a": 6.546, "b": 6.465, "c": 6.573, "beta": 113.89}, "sites": [["Ir", "4e", 0.2051, 0.0162, 0.2018], ["Bi", "4e", 0.3464, 0.6293, 0.1345], ["As", "4e", 0.1484, 0.139, 0.8288]], "relaxed_in": "r²SCAN", "starting_structure": "a calculated one from the Alexandria database"}, "ground_state": {"method": "r²SCAN", "program": "dft", "energy_above_hull_meV_per_atom": 0, "magnetic_order": "none"}, "notes_on_the_results": {"notes": ["The bands are r²SCAN's, corrected by a fit to HSE06's own levels at 39 k-points. Near the edges the fit misses a point that is left out of it by about 8 meV, on average.", "The bands have a gap of 0.35 eV, against a gap of 0.16 eV in r²SCAN with spin–orbit coupling. HSE06 was made self-consistent on a thin k-mesh, which can widen a narrow gap by about 0.05 eV.", "Within 0.3 eV of their top, the valence bands have maxima at a point near k = (0.48, 0, −0.27) (2 valleys), at a point near k = (0.38, 0.5, −0.58) (2 valleys, 0.08 eV lower), at a point near k = (0.37, 0.5, −0.62) (2 valleys, 0.28 eV lower) and at the zone-boundary point k = (0.5, 0, 0) (one valley, 0.29 eV lower). Here k is in the reciprocal axes of the conventional cell. Valleys with a barrier of under 15 meV between them count as one.", "The undoped crystal's own electrons and holes change the coefficient by 10 μV/K or more up to 10¹⁹ per cm³ at 600 K and up to 10¹⁹ at 900 K, and the second set's often at heavier doping and lower temperature too. Those values hang on the gap, and on giving electrons and holes the same relaxation time.", "The undoped values hang on the gap, and the coefficient above all on the assumption that electrons and holes have the same relaxation time. At 300, 600 and 900 K the two sets disagree even in its sign, so the bands alone don't settle it. At 300 K they hold only for a perfect crystal, since a real one's defects can outnumber so few carriers."]}, "run_times": {"this_property": ["r²SCAN+SOC single point with band energies, 15 runs (12 atoms, 72 k-points): from 15 s (bands at 28 k-points) to 89 s (bands at 68 k-points) on 16 vCPUs, summing to 14 min.", "Gaussian-process model of a hybrid's correction to the bands, 3 runs: 2 s each on 4 vCPUs (AMD EPYC), summing to 6 s.", "HSE06+SOC single point with band energies, 4 runs (12 atoms, 20 k-points, light settings): from 1.8 min (bands at 6 k-points) to 2.7 min (bands at 9 k-points) on 32 vCPUs (Intel Xeon), summing to 8.8 min.", "BoltzTraP2, band interpolation and Boltzmann transport (12 atoms, 8 bands, 692 irreducible k-points): 19 s on 4 vCPUs (AMD EPYC).", "BoltzTraP2, band interpolation and search for valleys (12 atoms, 8 bands, 692 irreducible k-points): 22 s on 4 vCPUs (AMD EPYC).", "Together these used 8.5 vCPU-hours."]}}